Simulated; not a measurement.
{"formula": "Y2AgZnAs2O2", "space_group": "P-4m2", "property": "Bader charges", "method": {"name": "r²SCAN, with Bader's analysis of the density", "program": "our DFT code", "known_error": "In our tests on over 100 crystals, our DFT code's and VASP's mean charges of an element differed by 0.01 e in the median, and by about 0.3 e at most, in perchlorates, where our DFT code's match a calculation with all the electrons."}, "notes": ["A Bader charge is not an oxidation state: in a salt it's usually smaller, and in an alloy it also counts how the atoms share the space.", "Our own script averages the atoms' charges, and gives any maximum of the density on a bond between two like atoms of a non-metal or metalloid to those atoms.", "Electrons between the atoms, as in an electride, count as an atom's unless the density has a maximum there."], "values": {"mean_charges_e": {"Y": 2.14, "Ag": -0.02, "Zn": 0.56, "As": -0.98, "O": -1.43}, "mean_basin_volumes_Å3": {"Y": 13.9, "Ag": 18.7, "Zn": 13.5, "As": 27.7, "O": 13.1}}, "structure": {"cell": {"a": 3.917, "c": 9.227}, "sites": [["Y", "2g", 0, 0.5, 0.3817], ["Ag", "1a", 0, 0, 0], ["Zn", "1b", 0.5, 0.5, 0], ["As", "2g", 0, 0.5, 0.8115], ["O", "1c", 0.5, 0.5, 0.5], ["O", "1d", 0, 0, 0.5]], "relaxed_in": "r²SCAN", "starting_structure": "a calculated one from the Open Quantum Materials Database"}, "ground_state": {"method": "r²SCAN", "program": "our DFT code", "energy_above_hull_meV_per_atom": 76, "magnetic_order": "none"}, "run_times": {"this_property": ["Our DFT code, r²SCAN single point with Bader charges (8 atoms, 648 k-points): 32 s on 4 vCPUs (AMD EPYC)."]}}